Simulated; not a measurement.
{"formula": "Nb3Se5", "space_group": "P1", "property": "band gap", "method": {"name": "HSE06, without phonons or spin–orbit coupling", "program": "dft", "known_error": "In our tests HSE06 closed several narrow gaps, of up to 0.3 eV, and an optical one of 0.75 eV. A zero can also be false where the real crystal has a lower symmetry."}, "notes": ["The calculation keeps the crystal's symmetry, so it could miss a gap that needs orbitals or charges to order, or atoms to pair."], "caution": "The crystal's structure or ground state is in some doubt; see the notes after the results.", "structure": {"cell": {"a": 6.089, "b": 7.472, "c": 8.282, "alpha": 108.23, "beta": 97.23, "gamma": 105.58}, "sites": [["Nb", "1a", 0, 0, 0], ["Nb", "1a", 0.0734, 0.3114, 0.7826], ["Nb", "1a", 0.1961, 0.3893, 0.4043], ["Nb", "1a", 0.4046, 0.7865, 0.7995], ["Nb", "1a", 0.599, 0.1906, 0.1942], ["Nb", "1a", 0.8044, 0.5838, 0.599], ["Se", "1a", 0.0354, 0.6493, 0.9169], ["Se", "1a", 0.1038, 0.9453, 0.6898], ["Se", "1a", 0.2319, 0.0353, 0.2993], ["Se", "1a", 0.305, 0.3578, 0.0983], ["Se", "1a", 0.4539, 0.4304, 0.7055], ["Se", "1a", 0.5017, 0.7434, 0.4962], ["Se", "1a", 0.6355, 0.837, 0.1024], ["Se", "1a", 0.6974, 0.1511, 0.8899], ["Se", "1a", 0.8151, 0.2133, 0.4882], ["Se", "1a", 0.9037, 0.5492, 0.2974]], "relaxed_in": "r²SCAN", "starting_structure": "a guess, made by putting other elements into another crystal's structure, and relaxing or resizing it with learned potentials"}, "values": {"band_gap_eV": 0.0}, "ground_state": {"method": "r²SCAN", "program": "dft", "energy_above_hull_meV_per_atom": 20, "band_gap_eV": 0.0, "magnetic_order": "none"}, "notes_on_the_results": {"notes": ["The valence and conduction bands overlap, by at least 0.03 eV.", "The remaining notes are on the crystal's structure and ground state.", "The ground state's bands, in r²SCAN, touch or overlap only slightly, and that functional can close a real gap."]}, "run_times": {"this_property": ["HSE06 single point with band energies (16 atoms, 60 k-points, bands at 5 k-points): 3.2 min on 32 vCPUs (AMD EPYC).", "HSE06 single point (16 atoms, 60 k-points): 2.3 min on 32 vCPUs (AMD EPYC).", "Together these used 2.9 vCPU-hours."]}}